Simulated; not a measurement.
{"property": "charge levels of a point defect", "host": "germanium", "formula": "Ge", "space_group": "Fd-3m", "defect": "an interstitial H", "symbol": "H_i", "method": "The defects' values and the gaps are calculated by DFT, and not measured. The main ones are the hybrid HSE06's, with r²SCAN's beside them where those were obtained. The program is the DFT code, a plane-wave PAW code, at 420 eV, with one mean-value k-point in each supercell. In every functional the cell is held at r²SCAN's lattice, and the host's sites and the distances between them are r²SCAN's. At each charge r²SCAN relaxed many starts in the small cell (sites, bonds made or broken, spins and random moves), and the best of those in the main cell. HSE06 then relaxed the best few at the charges that might be stable, with further starts where a carrier might settle on one atom. In the main cell the lowest states' energies add r²SCAN's change from that k-point to a 2×2×2 mesh. Charged cells have Kumagai and Oba's correction (Phys. Rev. B 89, 195205), by our own code, with the static permittivity. Band edges are the perfect crystal's in the same functional, a hybrid's from a coarse mesh plus r²SCAN's change to a fine one, and they aren't shifted to the measured gap. As a check of the size, r²SCAN's lowest structures were relaxed again in the large cell. There is no spin–orbit coupling, dispersion term or vibrational energy. Each run's spin is collinear and fixed. Open shells with no net spin were tried only on dangling bonds in a covalent crystal, or where some moments had turned over by themselves. Holes on separate anions were mostly tried only with parallel spins, so their net spin is undecided.", "known_error": "Against 60 measured levels of pairs, most of them in Si and none a deep one in an oxide, this method's HSE06 missed by 0.09 eV on average and by at most 0.42, so close levels or spins may be in the wrong order, and 14 of the 60 came out metastable or at or beyond a band's edge. Against 18 measured binding energies HSE06 missed by 0.21 eV on average and by at most 0.74, nearly always binding too strongly. Other functionals' values weren't checked against measurements. Levels in wide-gap oxides and nitrides are probably less sure, since they move with the share of exact exchange. The large cell moved about 95% of r²SCAN's levels and bindings by 0.09 eV or less, though it tends to move a layered host's further. Searching 61 defects again, with three times the random moves, found a lower state in HSE06 for 5 of them, by 0.2 to 0.5 eV, and at 7 of 183 stable charges.", "definitions": "Each charge has the lowest sites, shape and spin that were found for it, so a level may join states on unlike sites. Levels are thermodynamic. Stable charges, structures and unlabelled values are HSE06's. A level at or just beyond an edge is of a localised state, and may lie inside the real gap, above all where HSE06's is too narrow. Another functional's values are for the same charges, from its own valence band, and may lie outside its own gap. They're left out where no such state was obtained in it, or its lowest isn't counted. A state isn't counted if a carrier has over 30% of its weight spread on the far half of the atoms, so shallow, hydrogen-like levels are missing, and such a donor or acceptor shows as charged across the gap. Nor is one in which the host breaks down at an extreme charge, by joining its anions with more holes than the parts bring or by further atoms leaving their sites, though most that have a milder charge's shape do count, as do most pairs with v_O at +2. Such states weren't searched in full. A state's energy is its cell's less the perfect cell's, with its electrons exchanged at the valence band's top and no reservoir for its atoms. Its nearest atoms are in Å from its middle. An atom's moment is the spin in its share of the cell, which can be a neighbour's dangling bond's. A small v is a vacancy.", "notes_with_values_in_HSE06_unless_they_name_another_method": [], "band_gap_eV": {"HSE06": 0.75, "r2SCAN": 0.35}, "stable_charges_in_HSE06": [1, -1], "charge_transition_levels": [{"transition": "(+1/-1)", "above_valence_band_eV": {"HSE06": 0.45, "r2SCAN": 0.28, "r2SCAN_in_the_large_cell": 0.29}, "below_conduction_band_in_HSE06_eV": 0.3}], "levels_of_metastable_charges_between": [{"transition": "(+1/0)", "above_valence_band_eV": {"HSE06": 0.67}, "below_conduction_band_in_HSE06_eV": 0.08}, {"transition": "(0/-1)", "above_valence_band_eV": {"HSE06": 0.23}, "below_conduction_band_in_HSE06_eV": 0.52}], "states": [{"method": "HSE06, with r²SCAN's change to the finer mesh in its energy", "charge": 1, "stable_for_fermi_levels_eV": [0.0, 0.45], "net_spin_μB": 0, "structure": "One H lies between the sites, with 2 Ge at 1.65 to 1.66 Å. Of the host's other atoms, these have drawn apart: Ge–Ge from 2.46 to 3.31 Å.", "energy_eV": {"HSE06": -14.719}, "of_which_Kumagai_Oba_correction_eV": 0.076, "nearest_atoms": ["H 0.00 0.00 0.00", "Ge 0.96 -0.94 -0.97", "Ge -0.96 0.96 0.95", "Ge 2.20 -2.19 0.73", "Ge -2.20 -0.74 2.19", "Ge 0.74 2.21 2.19", "Ge -0.74 -2.19 -2.21", "Ge -2.20 2.21 -0.75", "Ge 2.20 0.75 -2.21"]}, {"method": "HSE06, with r²SCAN's change to the finer mesh in its energy", "charge": 0, "stable_for_fermi_levels_eV": null, "net_spin_μB": 1, "structure": "One H lies between the sites, with 2 Ge at 1.67 Å. Of the host's other atoms, these have drawn apart: Ge–Ge from 2.46 to 3.35 Å. Its largest moments, in μB, are 0.14 on Ge and 0.14 on Ge.", "energy_eV": {"HSE06": -14.053}, "of_which_Kumagai_Oba_correction_eV": 0}, {"method": "HSE06, with r²SCAN's change to the finer mesh in its energy", "charge": -1, "stable_for_fermi_levels_eV": [0.45, 0.75], "net_spin_μB": 0, "structure": "One H lies between the sites, with 1 Ge at 1.66 Å.", "energy_eV": {"HSE06": -13.823}, "of_which_Kumagai_Oba_correction_eV": 0.063, "nearest_atoms": ["H 0.00 0.00 0.00", "Ge 0.96 0.96 -0.96", "Ge -1.56 -1.56 -1.31", "Ge -1.56 1.31 1.56", "Ge 1.31 -1.56 1.56", "Ge 2.79 -0.17 0.17", "Ge -0.17 -0.17 -2.79", "Ge -0.17 2.79 0.17", "Ge -2.95 -0.12 0.12", "Ge -0.12 -0.12 2.95", "Ge -0.12 -2.95 0.12"]}], "search": {"charges_tried": [-3, -2, -1, 0, 1, 2, 3], "r2SCAN_relaxations_in_the_small_cell": 249, "r2SCAN_relaxations_in_the_main_cell": 13, "HSE06_relaxations": 4}, "host_crystal": {"lattice": "relaxed in r²SCAN", "primitive_cell_Å": ["0.0000 2.8377 -2.8377", "-2.8373 -2.8377 0.0000", "0.0000 2.8377 2.8377"], "atoms_Å": ["Ge -2.1280 0.7094 -2.1283", "Ge -0.7093 2.1283 2.1283"], "static_permittivity_in_r2SCAN_xx_yy_zz": [17.6, 17.6, 17.6], "supercells": {"small": {"atoms": 64, "nearest_image_Å": 11.3}, "main": {"atoms": 216, "nearest_image_Å": 17.0, "matrix": [[3, 6, 3], [3, 0, 3], [3, 0, -3]], "k_point": [0.23, -0.23, -0.25]}, "large": {"atoms": 440, "nearest_image_Å": 23.7}}}, "run_times": ["search of many r²SCAN relaxations, four at a time, in the small cell, 7 runs (65 atoms): 426 to 1,662 s each on 16 vCPUs (AMD EPYC).", "r²SCAN relaxation, in the main cell: 79 s on 32 vCPUs (AMD EPYC).", "r²SCAN relaxation, in the main cell, 13 runs: 6 to 11 s each on one H100.", "HSE06 band edges, in the primitive cell (2 atoms): 10 s on 32 vCPUs (AMD EPYC).", "r²SCAN band edges, in the primitive cell, 2 runs (2 atoms): 6 to 20 s each on 32 vCPUs (AMD EPYC).", "HSE06 relaxation, in the main cell, 5 runs: 16 to 49 s each on one H100.", "r²SCAN single point, in the main cell on 2×2×2 k-points: 239 s on 32 vCPUs (AMD EPYC).", "r²SCAN single point, in the main cell on 2×2×2 k-points, 8 runs: 10 to 21 s each on one H100.", "r²SCAN single point, in the main cell, 4 runs: 5 to 8 s each on one H100.", "r²SCAN relaxation, in the large cell, 4 runs: 14 to 33 s each on one H100."]}